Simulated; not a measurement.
{"formula": "Nb2Ni2Sn", "space_group": "Cmmm", "property": "optical response and colour of a metal", "method": {"name": "r²SCAN", "program": "dft", "known_error": "In our tests on 21 metals, its reflectance near 633 nm missed the measured one by 4 percentage points in the median, but by 19 to 28 in copper, TiN and AuAl₂, and in an earlier test by 38 in VN."}, "notes": ["The spectrum is that of independent particles, without local fields or spin–orbit coupling. The free electrons' damping isn't calculated, but taken as 0.1 eV. The transitions between bands are smeared by 0.1 eV, and their lifetimes, which would smooth peaks and dips, are left out.", "A reflectance is a flat surface's at normal incidence, and the colour is that of its mirror reflection in daylight. They and ε are means over polarisations. The film is free-standing and has that mean ε, and the sunlight is AM1.5G. The sphere is far smaller than the wavelength, and a value for a range is a mean over photon energy.", "The lowest plasmon is taken as the first energy at which ε₁ rises through zero with an ε₂ under 2, or under 5 if that zero is sharp. The strongest peak of energy loss can lie far higher. Over 8 eV ε₁ often grazes zero, so the plasmon can be many eV wide, and another zero could have counted. Its energy hasn't been tested against measurement."], "caution": "The crystal's structure or ground state is in some doubt; see the notes after the results.", "structure": {"cell": {"a": 4.173, "b": 12.773, "c": 2.903}, "sites": [["Nb", "4i", 0, 0.131, 0], ["Ni", "4j", 0, 0.2996, 0.5], ["Sn", "2c", 0.5, 0, 0.5]], "relaxed_in": "r²SCAN", "starting_structure": "a calculated one from the Alexandria database"}, "values": {"unscreened_plasma_energy_of_free_electrons_eV": 4.23, "least_unscreened_plasma_energy_over_polarisations_eV": 3.24, "polarisation_of_plasmon_and_onset": "along c", "lowest_plasmon_eV": 17.47, "interband_onset_eV": null, "reflectance_percent": {"450 nm": 55, "550 nm": 55, "633 nm": 56, "650 nm": 56}, "permittivity_at_633_nm": {"ε1": 6.2, "ε2": 27}, "interband_ε2": {"0.5 eV": 54, "0.75 eV": 40, "1 eV": 32, "1.25 eV": 25, "1.5 eV": 28, "2 eV": 26, "3 eV": 21, "5 eV": 11}, "colour_CIELAB": {"L*": 79, "a*": 0, "b*": 0, "C*": 0}, "sunlight_absorbed_by_an_opaque_piece_percent": 42, "daylight_through_a_10_nm_film_percent": 16, "width_of_hyperbolic_range_eV": 0.0, "absorption_of_a_small_sphere_in_water_um2_per_um3": {"400 to 700 nm": 10, "700 to 1350 nm": 4.2}, "mean_interband_ε2_from_800_to_2500_nm": 34}, "ground_state": {"method": "r²SCAN", "program": "dft", "energy_above_hull_meV_per_atom": 79, "magnetic_order": "none"}, "notes_on_the_results": {"notes": ["The free electrons' plasma energy is 4.23 eV (4.1 along a, 3.2 along b and 5.1 along c). The plasmon is given for light polarised along c, where the crystal conducts best. That polarisation's ε₁ first rises through zero at 1.67 eV, but with an ε₂ of 26 that is too damped to count as a plasmon. The lowest zero that is sharp, or has little loss, is the plasmon at 17.47 eV.", "For light polarised along c, the ε₂ of the transitions between bands is already over 1 at 0.3 eV, the lowest energy that is looked at, so no onset is given. A clear window, in which it stays under 1 just above the plasmon, is looked for only where the plasmon lies under 5 eV.", "At 633 nm, depending on the polarisation, it reflects 56% along a, 57% along b and 53% along c, a contrast of 3 points by the unrounded values.", "The absorption of a small sphere of it in water has no strong, clear peak between 0.5 and 5 eV, but rises to 48 μm² per μm³ by 5 eV. The sphere's plasmon needs ε₁ near −3.5 and a small ε₂.", "From 0.61 eV to 1.67 eV, ε₁ is negative for one polarisation and positive for another, and that is the widest of several such stretches. But to count as hyperbolic it has to be larger in size than ε₂ in both, and no such range is 0.05 eV wide. Within that stretch it comes nearest at 0.75 eV, where ε is −14 + 46i along a, 9.7 + 28i along b and −21 + 59i along c.", "The remaining notes are on the crystal's structure and ground state.", "Another structure of this formula, one built by analogy with a form of Zr₂Ni₂Sn, in space group P4_2/mnm, lies 62 meV per atom below the crystal."]}, "run_times": {"this_property": ["r²SCAN single point with independent-particle optics (5 atoms, 768 k-points, 84 bands, k·p interpolation between the k-points): 85 s on 4 vCPUs (Intel Xeon)."]}}